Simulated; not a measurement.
{"formula": "Ca2MnTiO6", "space_group": "I4/m", "property": "magnetic ground state among collinear orders", "method": {"name": "r²SCAN+U (U = 1.7 eV on Mn and 1.4 eV on Ti)", "program": "dft", "known_error": "On oxides and halides with a U in our tests, it told rightly whether a magnet has a net moment or is an antiferromagnet in 158 of 184, missed measured ordered moments by 0.3 μB on average, and gave an order to 10 of 11 that really have none. Its competing phases and elements may have used any of our builds. Put on one zero, their energies agreed within 0.13 meV per atom in nine of ten, but about one magnetic run in fifty ended in another state."}, "notes": ["The moments are spins alone, and a site's is that within a sphere whose radius is about 0.4 of its atom's shortest bond.", "A real form can lie above another if it is made at high pressure or temperature. DFT can also misrank two forms, as r²SCAN puts rutile above anatase, and hcp Co above bcc.", "In our tests on oxides, the gap in r²SCAN with a U missed measured ones by 0.5 eV on average, and was about as often too wide as too narrow."], "caution": "Some of these results are doubtful; see the notes after them.", "values": {"magnetic_order": "antiferromagnetic", "kind_of_order_is_decided_in_this_method": true, "net_moment_μB_per_formula_unit": 0.0, "site_moments_μB": {"Mn": [2.53, -2.53]}, "list_of_orders": [{"order": "the ground state's order (spins opposed in none of the Mn–Mn pairs at 5.29 Å and all at 5.36 Å)", "energy_meV_per_magnetic_atom": -15.6}, {"order": "spins opposed in all of the Mn–Mn pairs at 5.29 Å and half at 5.36 Å", "energy_meV_per_magnetic_atom": -11.9}, {"order": "spins opposed in half of the Mn–Mn pairs at 5.29 Å and half at 5.36 Å", "energy_meV_per_magnetic_atom": -10.5}, {"order": "parallel spins", "energy_meV_per_magnetic_atom": 0}]}, "structure": {"cell": {"a": 5.294, "c": 7.662}, "sites": [["Ca", "4d", 0, 0.5, 0.25], ["Mn", "2a", 0, 0, 0], ["Ti", "2b", 0, 0, 0.5], ["O", "4e", 0, 0, 0.2463], ["O", "8h", 0.1928, 0.2999, 0]], "relaxed_in": "r²SCAN+U (U = 1.7 eV on Mn and 1.4 eV on Ti)", "starting_structure": "a calculated one from the Open Quantum Materials Database"}, "ground_state": {"method": "r²SCAN+U", "program": "dft", "energy_above_hull_meV_per_atom": 13}, "notes_on_the_results": {"notes": ["By their coarse meshes of k-points, the list's energies can be several meV off.", "The crystal lies 13 meV per atom above another structure of this formula, one from the Materials Project in space group P2_1/c.", "Spins are parallel out to 5.29 Å, and opposed in all of the Mn–Mn pairs at 5.36 Å and in none at 7.49 Å. The spins form alternating (001) layers, 3.8 Å apart.", "This is the lowest state found from five collinear starts. The list's distances and energies, per Mn, are from rougher runs with fewer k-points, on the structure relaxed from parallel spins. With the full k-points, and relaxed only where that promised a gain, this state lies 15.3 meV per Mn below parallel spins. Relaxing this order promised next to no gain, so its structure is the one to which the parallel start relaxed. The list leaves out the state without moments, which lies at +3019."]}}